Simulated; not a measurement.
{"formula": "NbRuIrPt", "space_group": "Pmmm", "property": "orbital make-up of the electronic states", "method": {"name": "r²SCAN, with Löwdin's projections of the states", "program": "our DFT code", "known_error": "In our tests on 61 crystals, our DFT code and VASP agreed within 0.05 eV on a centre and 1 point on a share nine times in ten, but another choice of orbitals often changes a share by 10 to 60% of itself, and typically moves a centre by 0.1 eV, or by 0.3 for an early metal's d and 0.7 for a metal's p."}, "notes": ["Our DFT code projects the states on free atoms' orbitals, made orthogonal by Löwdin's method, and our own script averages over energy, so counts and shares are approximate.", "A shell's centre is the mean energy of the middle 80% of its filled states, over all its element's atoms, and its marks are the means around their 10% and 90% points. Its count includes its share of the bonds, so a formally empty shell has one too.", "Energies are from the Fermi level, and states are counted down to −12 eV, or −17 for Nb 4d. A shell may have gaps between its marks, so its centre is a mean and needn't be a level. Weight in a distant band can pull a mark far out, and the centre too.", "Densities of states are of both spins, and are converged to about 5%, except beside narrow peaks and in dips. Those at the Fermi level are averaged over about 0.1 eV, so beside a steep edge they take in its tail.", "The rest of the states lies in shells that aren't named, such as most elements' outer s, or in no orbital, as between the atoms. Most metals' empty p shells aren't projected on, so their neighbours' counts and shares take in part of that weight.", "These states are calculated without spin–orbit coupling, which would split Ir 5d and Pt 5d."], "structure": {"cell": {"a": 3.828, "b": 3.909, "c": 3.977}, "sites": [["Nb", "1a", 0, 0, 0], ["Ru", "1f", 0.5, 0.5, 0], ["Ir", "1d", 0.5, 0, 0.5], ["Pt", "1g", 0, 0.5, 0.5]], "relaxed_in": "r²SCAN", "starting_structure": "a calculated one from the Alexandria database"}, "values": {"filled_shells": {"Nb 4d": {"electrons_per_atom": 4.1, "centre_eV": -3.54, "lower_mark_eV": -6.3, "upper_mark_eV": -1.1}, "Ru 4d": {"electrons_per_atom": 7.3, "centre_eV": -2.76, "lower_mark_eV": -5.8, "upper_mark_eV": -0.7}, "Ir 5d": {"electrons_per_atom": 7.9, "centre_eV": -3.49, "lower_mark_eV": -6.0, "upper_mark_eV": -1.2}, "Pt 5d": {"electrons_per_atom": 8.7, "centre_eV": -4.46, "lower_mark_eV": -6.3, "upper_mark_eV": -1.8}}, "states_at_the_fermi_level_per_eV_per_atom": 0.38, "mean_states_per_eV_per_atom_in_ranges_from_the_fermi_level": {"−1.5 to 0 eV": 0.8, "−0.3 to 0 eV": 0.42, "0 to 0.3 eV": 0.4, "0 to 1.5 eV": 0.74}, "shares_at_the_fermi_level_percent": {"Ru 4d": 38, "Ir 5d": 27, "Pt 5d": 13, "Nb 4d": 13, "the rest": 10}, "states_at_the_fermi_level_per_eV_per_atom_of_its_element": {"Nb 4d": 0.19, "Ru 4d": 0.58, "Ir 5d": 0.41, "Pt 5d": 0.2}}, "ground_state": {"method": "r²SCAN", "program": "our DFT code", "energy_above_hull_meV_per_atom": 5, "magnetic_order": "none"}, "notes_on_the_results": {"notes": ["Within 1.5 eV of the Fermi level the density of states, per eV and atom and averaged over about 0.1 eV, is highest (1.38) at the upper end of that range. Within 1.5 eV of the Fermi level it is lowest (0.38) at the Fermi level."]}, "run_times": {"this_property": ["Our DFT code, r²SCAN single point with density of states (4 atoms, 9×9×9 k-mesh, 17×17×17 k-mesh for the density of states): 40 s on 4 vCPUs (AMD EPYC)."]}}